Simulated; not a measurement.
{"formula": "C18H18CuN8O16", "space_group": "P-1", "property": "electric field gradients and quadrupole couplings", "method": {"name": "r²SCAN+rVV10", "program": "dft", "known_error": "In our tests on 74 crystals, none a known magnet or with a U, 83 quadrupole couplings lay typically 10% from the measured ones, but small ones can be far off, and in four salts with nearly degenerate d orbitals Fe's Mössbauer splittings were mostly 1.6 to 3 times too large."}, "notes": ["The gradients are for atoms at rest. Vzz is the tensor's principal value of largest size. A coupling is the size of eQVzz/h, for the isotope's tabulated quadrupole moment Q (Stone, IAEA, INDC(NDS)-0833, 2021). A site's number counts its element's sites in the structure's order.", "The gradients are those of the magnetic state, whose order, uneven filling of the orbitals or slight distortion can give a site a gradient or an asymmetry that the structure's symmetry forbids. Where it makes a site's atoms differ, the largest is given. An NQR line leaves out the hyperfine field of that order, which would split it.", "Our tests had no ²H, and no ¹⁴N in a molecule. Where water or a CH₃, NH₃ or NH₄ group turns, a measured coupling is an average, and can be far smaller.", "The remaining notes are on the crystal's structure and ground state.", "Without a U, the gap in r²SCAN+rVV10 of a compound with moments on an open d shell can be several times too narrow.", "r²SCAN+rVV10 can choose the wrong magnetic order, or give one to a crystal that really has none."], "caution": "Some of these results are doubtful; see the notes after them.", "values": {"sites": {"Cu": {"Vzz_1e21_V_per_m2": -10.2, "asymmetry": 0.13, "Vzz_axis": "at 85° to its shortest bond (to O)", "isotope": "63Cu", "quadrupole_coupling_size_MHz": 54.3, "highest_NQR_line_MHz": 27.2}, "C1": {"Vzz_1e21_V_per_m2": 2.8, "asymmetry": 0.5}, "C2": {"Vzz_1e21_V_per_m2": 2.65, "asymmetry": 0.55}, "C3": {"Vzz_1e21_V_per_m2": 2.53, "asymmetry": 0.74}, "C4": {"Vzz_1e21_V_per_m2": 3.71, "asymmetry": 0.27}, "C5": {"Vzz_1e21_V_per_m2": 3.7, "asymmetry": 0.26}, "C6": {"Vzz_1e21_V_per_m2": 2.61, "asymmetry": 0.69}, "C7": {"Vzz_1e21_V_per_m2": 3.53, "asymmetry": 0.75}, "C8": {"Vzz_1e21_V_per_m2": 3.7, "asymmetry": 0.05}, "C9": {"Vzz_1e21_V_per_m2": 3.49, "asymmetry": 0.07}, "O1": {"Vzz_1e21_V_per_m2": -13.1, "asymmetry": 0.9, "isotope": "17O", "quadrupole_coupling_size_MHz": 8.09, "highest_NQR_line_MHz": 2.17}, "O2": {"Vzz_1e21_V_per_m2": -22.5, "asymmetry": 0.69, "isotope": "17O", "quadrupole_coupling_size_MHz": 13.9, "highest_NQR_line_MHz": 3.88}, "O3": {"Vzz_1e21_V_per_m2": -22.5, "asymmetry": 0.59, "isotope": "17O", "quadrupole_coupling_size_MHz": 13.9, "highest_NQR_line_MHz": 3.94}, "O4": {"Vzz_1e21_V_per_m2": -21.7, "asymmetry": 0.73, "isotope": "17O", "quadrupole_coupling_size_MHz": 13.4, "highest_NQR_line_MHz": 3.71}, "O5": {"Vzz_1e21_V_per_m2": -22.5, "asymmetry": 0.6, "isotope": "17O", "quadrupole_coupling_size_MHz": 13.9, "highest_NQR_line_MHz": 3.94}, "O6": {"Vzz_1e21_V_per_m2": 10.9, "asymmetry": 0.79, "isotope": "17O", "quadrupole_coupling_size_MHz": 6.77, "highest_NQR_line_MHz": 1.85}, "O7": {"Vzz_1e21_V_per_m2": -21.9, "asymmetry": 0.74, "isotope": "17O", "quadrupole_coupling_size_MHz": 13.5, "highest_NQR_line_MHz": 3.73}, "O8": {"Vzz_1e21_V_per_m2": -21.7, "asymmetry": 0.73, "isotope": "17O", "quadrupole_coupling_size_MHz": 13.5, "highest_NQR_line_MHz": 3.72}, "N1": {"Vzz_1e21_V_per_m2": -1.92, "asymmetry": 0.54, "isotope": "14N", "quadrupole_coupling_size_MHz": 0.948, "highest_NQR_line_MHz": 0.839}, "N2": {"Vzz_1e21_V_per_m2": -1.8, "asymmetry": 0.45, "isotope": "14N", "quadrupole_coupling_size_MHz": 0.892, "highest_NQR_line_MHz": 0.77}, "N3": {"Vzz_1e21_V_per_m2": -2.14, "asymmetry": 0.31, "isotope": "14N", "quadrupole_coupling_size_MHz": 1.06, "highest_NQR_line_MHz": 0.874}, "N4": {"Vzz_1e21_V_per_m2": -6.58, "asymmetry": 0.1, "isotope": "14N", "quadrupole_coupling_size_MHz": 3.25, "highest_NQR_line_MHz": 2.52}, "H1": {"Vzz_1e21_V_per_m2": 2.8, "asymmetry": 0.04, "isotope": "2H", "quadrupole_coupling_size_MHz": 0.193, "highest_NQR_line_MHz": 0.147}, "H2": {"Vzz_1e21_V_per_m2": 2.82, "asymmetry": 0.03, "isotope": "2H", "quadrupole_coupling_size_MHz": 0.195, "highest_NQR_line_MHz": 0.148}, "H3": {"Vzz_1e21_V_per_m2": 2.59, "asymmetry": 0.08, "isotope": "2H", "quadrupole_coupling_size_MHz": 0.179, "highest_NQR_line_MHz": 0.138}, "H4": {"Vzz_1e21_V_per_m2": 2.74, "asymmetry": 0.09, "isotope": "2H", "quadrupole_coupling_size_MHz": 0.189, "highest_NQR_line_MHz": 0.146}, "H5": {"Vzz_1e21_V_per_m2": 2.73, "asymmetry": 0.08, "isotope": "2H", "quadrupole_coupling_size_MHz": 0.188, "highest_NQR_line_MHz": 0.145}, "H6": {"Vzz_1e21_V_per_m2": 2.74, "asymmetry": 0.07, "isotope": "2H", "quadrupole_coupling_size_MHz": 0.189, "highest_NQR_line_MHz": 0.145}, "H7": {"Vzz_1e21_V_per_m2": 2.7, "asymmetry": 0.08, "isotope": "2H", "quadrupole_coupling_size_MHz": 0.187, "highest_NQR_line_MHz": 0.144}, "H8": {"Vzz_1e21_V_per_m2": 2.78, "asymmetry": 0.07, "isotope": "2H", "quadrupole_coupling_size_MHz": 0.192, "highest_NQR_line_MHz": 0.147}, "H9": {"Vzz_1e21_V_per_m2": 2.72, "asymmetry": 0.08, "isotope": "2H", "quadrupole_coupling_size_MHz": 0.188, "highest_NQR_line_MHz": 0.145}}}, "structure": {"cell": {"a": 7.924, "b": 8.18, "c": 9.373, "alpha": 74.74, "beta": 91.36, "gamma": 87.44}, "sites": [["Cu", "1a", 0, 0, 0], ["C", "2i", 0.0572, 0.2825, 0.7502], ["C", "2i", 0.109, 0.1897, 0.6461], ["C", "2i", 0.1092, 0.4541, 0.7129], ["C", "2i", 0.2052, 0.524, 0.5954], ["C", "2i", 0.207, 0.2577, 0.527], ["C", "2i", 0.2536, 0.4236, 0.5023], ["C", "2i", 0.3338, 0.856, 0.9929], ["C", "2i", 0.4043, 0.3065, 0.0054], ["C", "2i", 0.4861, 0.0522, 0.2136], ["O", "2i", 0.019, 0.7742, 0.1311], ["O", "2i", 0.0553, 0.0349, 0.2546], ["O", "2i", 0.0854, 0.4318, 0.1582], ["O", "2i", 0.1409, 0.929, 0.5982], ["O", "2i", 0.1763, 0.6344, 0.8536], ["O", "2i", 0.2291, 0.9785, 0.9383], ["O", "2i", 0.3781, 0.648, 0.3489], ["O", "2i", 0.4302, 0.3969, 0.3184], ["N", "2i", 0.0624, 0.0169, 0.6648], ["N", "2i", 0.0631, 0.5598, 0.8111], ["N", "2i", 0.3597, 0.4936, 0.3814], ["N", "2i", 0.4765, 0.8357, 0.9296], ["H", "2i", 0.2442, 0.6527, 0.577], ["H", "2i", 0.2439, 0.1823, 0.4528], ["H", "2i", 0.3111, 0.7626, 0.0965], ["H", "2i", 0.2791, 0.2588, -0.0022], ["H", "2i", 0.3496, 0.0481, 0.2225], ["H", "2i", 0.3981, 0.3935, 0.0754], ["H", "2i", 0.4441, 0.3723, 0.8957], ["H", "2i", 0.459, 0.0747, 0.7769], ["H", "2i", 0.4611, 0.8997, 0.6976]], "relaxed_in": "r²SCAN+rVV10", "starting_structure": "a measured one from the Crystallography Open Database"}, "ground_state": {"method": "r²SCAN+rVV10", "program": "dft", "energy_above_hull_meV_per_atom": 515, "magnetic_order": "ferromagnetic", "kind_of_order_is_decided_in_this_method": false}, "notes_on_the_results": {"notes": ["By Löwdin's projections, Cu's d orbitals hold 9.26 electrons, and dxy + dx²−y² − (dxz + dyz)/2 − dz² is −0.59, with z along the axis of Vzz. These counts move charge from anions to cations, so they compare only between sites with like neighbours, and to about 0.03 electron. A positive imbalance makes Vzz more positive, but uneven p orbitals, which aren't counted, often outweigh it.", "Where the asymmetry is near 1, Vzz's sign and axis say little.", "The remaining notes are on the crystal's structure and ground state.", "Its volume ends 8% smaller than in the measured structure from which it began. The calculation leaves out thermal and zero-point expansion.", "The magnetic order is undecided, since the lowest states are too close to rank with confidence. The spins lie 7.9 Å or more apart and hardly couple, so they would be paramagnetic at all but the lowest temperatures."]}, "run_times": {"this_property": ["r²SCAN+rVV10 single point with electric field gradients (61 atoms, 80 k-points, spin-polarised): 91 s on 16 vCPUs (AMD EPYC).", "r²SCAN+rVV10 single point (61 atoms, 80 k-points, spin-polarised): 1.7 min on 16 vCPUs (AMD EPYC).", "Together these used 51 vCPU-minutes."]}}